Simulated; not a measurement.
{"formula": "ZrNb2", "space_group": "P6_3/mmc", "property": "electric field gradients and quadrupole couplings", "method": {"name": "r²SCAN", "program": "dft", "known_error": "In our tests on 74 crystals, 83 quadrupole couplings of various elements lay typically 10% from the measured ones, and within 25% four times in five, though small ones can be far off."}, "notes": ["The gradients are for atoms at rest. Vzz is the tensor's principal value of largest size. A coupling is the size of eQVzz/h, for the isotope's tabulated quadrupole moment Q (Stone, IAEA, INDC(NDS)-0833, 2021). A site's number counts its element's sites in the structure's order."], "caution": "Some of these results are doubtful; see the notes after them.", "values": {"sites": {"Zr": {"Vzz_1e21_V_per_m2": -0.01}, "Nb1": {"Vzz_1e21_V_per_m2": 10.9, "asymmetry": 0.0, "Vzz_axis": "along c", "isotope": "93Nb", "quadrupole_coupling_size_MHz": 84.3, "highest_NQR_line_MHz": 14.0}, "Nb2": {"Vzz_1e21_V_per_m2": 5.01, "asymmetry": 0.45, "Vzz_axis": "at right angles to c", "isotope": "93Nb", "quadrupole_coupling_size_MHz": 38.7, "highest_NQR_line_MHz": 6.35}}}, "structure": {"cell": {"a": 5.579, "c": 8.922}, "sites": [["Zr", "4f", "1/3", "2/3", 0.0634], ["Nb", "2a", 0, 0, 0], ["Nb", "6h", 0.8287, 0.6574, 0.25]], "relaxed_in": "r²SCAN", "starting_structure": "a calculated one from the Open Quantum Materials Database"}, "ground_state": {"method": "r²SCAN", "program": "dft", "energy_above_hull_meV_per_atom": 26, "magnetic_order": "none"}, "notes_on_the_results": {"notes": ["By Löwdin's projections, Nb1's d orbitals hold 4.47 electrons, and dxy + dx²−y² − (dxz + dyz)/2 − dz² is −0.18, with z along the axis of Vzz; Nb2's d orbitals hold 4.45 electrons, and dxy + dx²−y² − (dxz + dyz)/2 − dz² is −0.08, with z along the axis of Vzz. These counts move charge from anions to cations, so they compare only between sites with like neighbours, and to about 0.03 electron. A positive imbalance makes Vzz more positive, but uneven p orbitals, which aren't counted, often outweigh it.", "At Zr, a coarser mesh of k-points may change the gradient by up to a quarter, or by 0.04 × 10²¹ V/m² where it is small.", "At Zr the asymmetry comes out as 0.00, and 91Zr's coupling and highest NQR line as 0.025 and 0.008 MHz. Only Vzz is given as a value, and it shows only that the gradient is near zero, since in a metal so small a one may be mostly the k-mesh's noise."]}, "run_times": {"this_property": ["r²SCAN single point with electric field gradients (12 atoms, 1,008 k-points): 9 s on 16 vCPUs (AMD EPYC).", "r²SCAN single point with electric field gradients (12 atoms, 486 k-points): 15 s on 4 vCPUs (AMD EPYC).", "r²SCAN single point (12 atoms, 486 k-points): 32 s on 4 vCPUs (AMD EPYC).", "Together these used 5.5 vCPU-minutes."]}}